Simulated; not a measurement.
{"formula": "La5Mg4Al", "space_group": "P4/mmm", "property": "plasma frequency and Fermi velocity", "method": {"name": "r²SCAN", "program": "The DFT code and BoltzTraP2 26.3.1", "known_error": "In our tests on 28 metals, its plasma frequencies missed the measured ones by 13% in the median and were mostly too high, most of all in the magnets Fe and FeSn, at 1.7 and 2.6 times the measured."}, "notes": ["BoltzTraP2 interpolated the bands from 200 irreducible k-points. The sums over the Fermi surface are at 300 K, without spin–orbit coupling. The plasma frequency is Drude's, unscreened. All electrons are taken to have one mean free path λ, which isn't calculated. Correlations that make electrons heavier are left out.", "These are the figures of the magnetic order that is given, and can change much with that order."], "caution": "The crystal's structure or ground state is in some doubt; see the notes after the results.", "values": {"plasma_frequency_eV": 2.37, "rms_fermi_velocity_1e5_m_per_s": 2.98, "resistivity_times_mean_free_path_1e-16_ohm_m2": 29.0, "lowest_plasma_frequency_eV": 1.44, "highest_plasma_frequency_eV": 2.72, "resistivity_times_mean_free_path_along_best_axis_1e-16_ohm_m2": 22.4, "resistivity_times_mean_free_path_along_worst_axis_1e-16_ohm_m2": 71.7, "spin_polarisation_of_current_percent": -13}, "structure": {"cell": {"a": 3.915, "c": 20.087}, "sites": [["La", "1a", 0, 0, 0], ["La", "2g", 0, 0, 0.2039], ["La", "2g", 0, 0, 0.4101], ["Mg", "2h", 0.5, 0.5, 0.1016], ["Mg", "2h", 0.5, 0.5, 0.3047], ["Al", "1d", 0.5, 0.5, 0.5]], "relaxed_in": "r²SCAN", "starting_structure": "a calculated one from the Alexandria database"}, "ground_state": {"method": "r²SCAN", "program": "dft", "energy_above_hull_meV_per_atom": 17, "magnetic_order": "ferromagnetic", "kind_of_order_is_decided_in_this_method": false}, "notes_on_the_results": {"notes": ["The plasma frequency is 2.72 eV in the ab plane and 1.44 along c, with a root mean square of 2.37.", "The resistivity times λ is 22.4 × 10⁻¹⁶ Ω m² in the ab plane and 71.7 along c, with a harmonic mean of 29.0.", "The mean plasma frequency is 1.57 eV for the majority spin and 1.78 eV for the minority spin, which add in squares. In these sums the two spins have 0.37 and 0.38 states per eV and atom, with root-mean-square velocities of 2.80 and 3.15 × 10⁵ m/s. With one relaxation time, the current's spin polarisation is 13%, in favour of the minority spin.", "The remaining notes are on the crystal's structure and ground state.", "The magnetic order is undecided, since a rougher run with opposed spins, which are slight within the atomic spheres, ended near or below parallel spins and wasn't followed up. DFT often gives a metal weak moments that the real one lacks, so this one's may not be real."]}, "run_times": {"this_property": ["r²SCAN single point with band energies, 5 runs (10 atoms, 324 k-points, spin-polarised): from 22 s (bands at 44 k-points) to 50 s (bands at 320 k-points) on 16 vCPUs (AMD EPYC), summing to 2.9 min.", "BoltzTraP2, band interpolation and Boltzmann transport, 3 runs (10 atoms): from 4 s (20 bands, 44 irreducible k-points) to 5 s (20 bands, 200 irreducible k-points) on 4 vCPUs (AMD EPYC), summing to 14 s.", "Together these used 47 vCPU-minutes."]}}